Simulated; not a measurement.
{"formula": "GeO", "space_group": "I4/m", "property": "band gap under pressure", "method": {"name": "r²SCAN+rVV10, from cells of slightly less and more volume with the shape and atoms relaxed, at 0 K", "program": "dft", "known_error": "In our tests of r²SCAN on nine mostly stiff crystals without moments, the gap's dE/d ln V was on average 1.0 eV from the measured one and its dE/dP 7 meV per GPa, though a soft crystal's error per GPa can be many times that."}, "notes": ["Its molecules, chains or layers are only weakly bound to one another, so the modulus, and any slope per GPa, is rough.", "The remaining notes are on the crystal's structure and ground state.", "The gap in r²SCAN+rVV10 is typically 20 to 30% too narrow, by our tests."], "caution": "Some of these results are doubtful; see the notes after them.", "structure": {"cell": {"a": 9.623, "c": 2.933}, "sites": [["Ge", "8h", 0.0499, 0.2706, 0], ["O", "8h", 0.123, 0.6274, 0]], "relaxed_in": "r²SCAN+rVV10", "starting_structure": "a calculated one from the Alexandria database"}, "values": {"gap_slope_with_pressure_meV_per_GPa": -396, "gap_slope_with_log_volume_eV": 6.51, "least_direct_gap_slope_with_log_volume_eV": 6.01, "hydrostatic_bulk_modulus_GPa": 16.4}, "ground_state": {"method": "r²SCAN+rVV10", "program": "dft", "energy_above_hull_meV_per_atom": 242, "band_gap_eV": 1.78, "magnetic_order": "none"}, "notes_on_the_results": {"notes": ["With 2% less and more volume (steps of 0.02 in ln V), and the shape and atoms relaxed, the pressure changes by +0.36 and −0.30 GPa, which is a bulk modulus of 16.4 GPa. Each 1% of volume changes a by 0.45% and c by 0.09%.", "The r²SCAN+rVV10 gap changes by −134 meV when squeezed and by +126 meV when stretched, so dE/d ln V is 6.51 eV and dE/dP is −396.1 meV per GPa.", "The least direct gap changes by −124 meV when squeezed and by +116 meV when stretched, so its dE/d ln V is 6.01 eV and its dE/dP is −365.3 meV per GPa.", "In this method a strain lowers the structure's energy, so it is mechanically unstable, and these results are for it with its symmetry kept.", "The remaining notes are on the crystal's structure and ground state.", "Another structure of this formula, one built by analogy with a form of PbO, in space group Pca2_1, whose strongest bonds, judged by their lengths, form layers, lies 72 meV per atom below the crystal."]}, "run_times": {"this_property": ["r²SCAN+rVV10 relaxation in a fixed cell, 5 runs (8 atoms, 324 k-points): from 4 s (2 steps) to 15 s (5 steps) on 16 vCPUs, summing to 38 s.", "r²SCAN+rVV10 single point with band energies, 3 runs (8 atoms, 81 k-points, bands at 51 k-points): 5 to 18 s each on 4 vCPUs, summing to 31 s.", "Together these used 12 vCPU-minutes."]}}